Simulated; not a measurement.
{"formula": "C16H13NO3S2", "space_group": "P2_1", "property": "effective masses", "method": {"name": "r²SCAN+rVV10 without spin–orbit coupling or phonons, as the bare bands' conductivity masses, averaged over each edge's carriers at 300 K", "program": "The DFT code and BoltzTraP2 26.3.1"}, "notes": ["A carrier's mass is the harmonic mean over directions.", "The distance to the next band is the least at one k-point, among the states within 0.1 eV of the edge.", "Values are capped at 50 mₑ. A heavier mass is only rough, and the interpolation's noise can make it far too light.", "Coordinates of k are in the reciprocal axes of the conventional cell.", "The remaining notes are on the crystal's structure and ground state.", "In a crystal of molecules, the gap in r²SCAN+rVV10 was typically 35 to 45% narrower than by G₀W₀ in our tests."], "values": {"electron_mass_mₑ": 9.7, "electron_masses_by_direction_mₑ": {"along b": 3.8, "at 3° from a": 26, "at 3° from the normal to the ab plane": "over 50"}, "electron_density_of_states_mass_mₑ": 12, "effective_density_of_conduction_states_at_300_K_per_cm3": 1.1e+21, "conduction_bottom_at": "near k = (0.08, 0.45, −0.14)", "distance_to_the_next_conduction_band_eV": 0.0, "hole_mass_mₑ": 5.3, "hole_masses_by_direction_mₑ": {"along b": 1.8, "at 7° from a": "over 50", "at 7° from the normal to the ab plane": "over 50"}, "hole_density_of_states_mass_mₑ": 10, "effective_density_of_valence_states_at_300_K_per_cm3": 7.9e+20, "valence_top_at": "near k = (0.5, 0.46, −0.5)", "distance_to_the_next_valence_band_eV": 0.0}, "structure": {"cell": {"a": 10.339, "b": 5.606, "c": 12.376, "beta": 105.2}, "sites": [["C", "2a", 0.011, 0.0069, 0.1634], ["C", "2a", 0.0216, 0.3265, 0.9152], ["C", "2a", 0.0878, 0.6684, 0.8248], ["C", "2a", 0.1531, 0.3026, 0.9815], ["C", "2a", 0.1789, 0.0393, 0.7296], ["C", "2a", 0.22, 0.6485, 0.8921], ["C", "2a", 0.2508, 0.4611, 0.9697], ["C", "2a", 0.3002, 0, 0.801], ["C", "2a", 0.3004, 0.7216, 0.3687], ["C", "2a", 0.3147, 0.672, 0.2621], ["C", "2a", 0.3249, 1, 0.5328], ["C", "2a", 0.3297, 0.8079, 0.8826], ["C", "2a", 0.344, 0.9397, 0.4196], ["C", "2a", 0.3734, 0.8385, 0.2061], ["C", "2a", 0.4015, 0.1063, 0.3626], ["C", "2a", 0.4168, 0.0565, 0.2567], ["H", "2a", 0.0554, 0.702, 0.076], ["H", "2a", 0.1122, 0.0222, 0.2169], ["H", "2a", 0.1141, 0.0216, 0.4757], ["H", "2a", 0.1792, 0.1575, 0.0411], ["H", "2a", 0.255, 0.5914, 0.4124], ["H", "2a", 0.28, 0.5026, 0.2227], ["H", "2a", 0.3282, 0.8381, 0.5831], ["H", "2a", 0.3545, 0.4409, 0.0173], ["H", "2a", 0.383, 0.117, 0.7985], ["H", "2a", 0.3866, 0.7997, 0.1237], ["H", "2a", 0.4029, 0.1228, 0.5774], ["H", "2a", 0.434, 0.2763, 0.4022], ["H", "2a", 0.4628, 0.1852, 0.213], ["O", "2a", 0.0217, 0.3186, 0.5873], ["O", "2a", 0.2623, 0.4371, 0.6618], ["O", "2a", 0.4449, 0.7783, 0.9414], ["N", "2a", 0.1946, 0.1216, 0.5172], ["S", "2a", 0.0343, 0.8828, 0.721], ["S", "2a", 0.1621, 0.2582, 0.6223]], "relaxed_in": "r²SCAN+rVV10", "starting_structure": "a measured one from the Crystallography Open Database"}, "ground_state": {"method": "r²SCAN+rVV10", "program": "dft", "energy_above_hull_meV_per_atom": 234, "magnetic_order": "none"}, "notes_on_the_results": {"notes": ["Electrons, whose edge lies at a point near k = (0.08, 0.45, −0.14): 3.79 mₑ along b, 26.0 at 3° from a and 150 at 3° from the normal to the ab plane, with a harmonic mean of 9.71. Their density-of-states mass, with all bands and valleys, is 12.2 mₑ. At the edge's own wavevector, the next band lies 0.04 eV higher. Among the states within 0.1 eV of the edge, that vertical distance falls to zero.", "The valence band comes within 0.02 eV of its top at a point near k = (0.08, 0.45, −0.14) too.", "Holes, whose edge lies at a point near k = (0.5, 0.46, −0.5): 1.82 mₑ along b, 95 at 7° from a and 150 at 7° from the normal to the ab plane, with a harmonic mean of 5.30. Their band comes within 0.02 eV of that edge at a point near k = (0.08, 0.45, −0.14), where the gap counts as direct. Their density-of-states mass, with all bands and valleys, is 10.0 mₑ. At the edge's own wavevector, the next band lies 0.01 eV lower. Among the states within 0.1 eV of the edge, that vertical distance falls to zero.", "The remaining notes are on the crystal's structure and ground state.", "Its volume ends 7% smaller than in the measured structure from which it began. The calculation leaves out thermal and zero-point expansion."], "on_the_method": {"known_error": "We have no test on crystals of molecules or on bands as narrow as its electrons' and holes', whose masses depend strongly on the functional, and whose real carriers often hop as small polarons."}}, "run_times": {"this_property": ["r²SCAN+rVV10 single point with band energies, 6 runs (70 atoms, 18 k-points): from 16 s (bands at 2 k-points) to 6.3 min (bands at 320 k-points) on 16 vCPUs (Intel Xeon), summing to 19 min.", "BoltzTraP2, band interpolation and Boltzmann transport (70 atoms, 6 bands, 323 irreducible k-points): 4 s on 4 vCPUs (AMD EPYC).", "Together these used 5.0 vCPU-hours."]}}